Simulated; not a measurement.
{"formula": "Zr2PtZn", "space_group": "Amm2", "property": "electric field gradients and quadrupole couplings", "method": {"name": "r²SCAN", "program": "dft", "known_error": "These runs use's own PAW data, which differ from the ground state's."}, "notes": ["The gradients are for atoms at rest. Vzz is the tensor's principal value of largest size. A coupling is the size of eQVzz/h, for the isotope's tabulated quadrupole moment Q (Stone, IAEA, INDC(NDS)-0833, 2021). A site's number counts its element's sites in the structure's order.", "Spin–orbit coupling is left out, which can move the gradients at and beside Pt. In our tests it moved some heavy elements' by next to nothing, and Bi's in Bi₂Se₃ by over half.", "We haven't compared a gradient at Pt with measurement, so the known error doesn't cover it."], "caution": "Some of these results are doubtful; see the notes after them.", "structure": {"cell": {"a": 4.243, "b": 3.451, "c": 10.36}, "sites": [["Zr", "2a", 0, 0, 0], ["Zr", "2b", 0.5, 0, 0.2902], ["Pt", "2a", 0, 0, 0.7265], ["Zn", "2b", 0.5, 0, 0.5637]], "relaxed_in": "r²SCAN", "starting_structure": "a calculated one from the Alexandria database"}, "values": {"sites": {"Zr1": {"Vzz_1e21_V_per_m2": 4.29, "asymmetry": 0.03, "isotope": "91Zr", "quadrupole_coupling_size_MHz": 18.2, "highest_NQR_line_MHz": 5.47}, "Zr2": {"Vzz_1e21_V_per_m2": -1.36, "asymmetry": 0.86, "isotope": "91Zr", "quadrupole_coupling_size_MHz": 5.79, "highest_NQR_line_MHz": 1.57}, "Pt": {"Vzz_1e21_V_per_m2": 29.3, "asymmetry": 0.08, "Vzz_axis": "along b"}, "Zn": {"Vzz_1e21_V_per_m2": 3.8, "asymmetry": 0.53, "isotope": "67Zn", "quadrupole_coupling_size_MHz": 11.2, "highest_NQR_line_MHz": 3.21}}}, "ground_state": {"method": "r²SCAN", "program": "dft", "energy_above_hull_meV_per_atom": 59, "magnetic_order": "none"}, "notes_on_the_results": {"notes": ["By Löwdin's projections in the DFT code, Pt's d orbitals hold 8.91 electrons, and dxy + dx²−y² − (dxz + dyz)/2 − dz² is −0.07, with z along the axis of Vzz. These counts move charge from anions to cations, so they compare only between sites with like neighbours, and to about 0.03 electron. A positive imbalance makes Vzz more positive, but uneven p orbitals, which aren't counted, often outweigh it.", "The gradient at Pt is what is left of large parts that cancel.", "At Zr1, Zr2 and Zn, a coarser mesh of k-points may change the gradient by up to a quarter, or by 0.04 × 10²¹ V/m² where it is small.", "Where the asymmetry is near 1, Vzz's sign and axis say little."]}, "run_times": {"this_property": ["r²SCAN single point with electric field gradients (4 atoms, 13,068 k-points): 83 s on 16 vCPUs (Intel Xeon).", "r²SCAN single point with electric field gradients on a coarser k-mesh as a check (4 atoms, 4,992 k-points): 53 s on 4 vCPUs (Intel Xeon).", "r²SCAN single point (4 atoms, 3,000 k-points): 34 s on 4 vCPUs (AMD EPYC).", "Together these used 28 vCPU-minutes."]}}